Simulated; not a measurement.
{"material": "amorphous SiO₂/largely crystalline HfO₂ with an oxide layer of 75% Mo and 25% P", "family": "dipole layers between amorphous silica and largely crystalline hafnia", "design": {"dopant": "Mo", "codopant": "P", "share": 25}, "added_cations_1e14_per_cm2": {"Mo": 5.44, "P": 1.81}, "method": "Learned potentials made this structure. NEP89 quenched the two films, and PET-MAD relaxed them, and then, with every mass set to 25 u, melted the middle of the stack at 5000 K, held it at 3200 K for 4.5 ps, cooled it to 1400 K in 9 ps and then to 100 K, and relaxed it. r²SCAN at 500 eV (PAW, Γ point, dipole correction) then relaxed it for up to 12 steps, towards 0.12 eV/Å. Atoms tagged 0 stayed where the potentials put them, and those tagged 2 moved as one body. The undoped stacks' and crystalline oxides' values were calculated beforehand in the DFT code, with the same PAW files. A threshold shift is the vacuum step of a blank, which is the same stack with a layer of HfO₂, less this stack's. In trials with P alone, no chain of bonds joined the silica to the hafnia in 3 of 16 cells. The shift of such a cell is that of two separate faces with the oxide between them, and not of a bonded gate stack.", "check_against_measurements": "This method missed its check: for six elements, differences between mean shifts were 0.32 V off, where 0.25 was allowed and predicting no change gives 0.44. That supports a large change's direction, and not its size. The other quantities are unchecked. No measured shift was compared for Mo. No measured shift was compared for P.", "limits": "There is no silicon channel, gate metal or fixed charge, and the layer was put at the interface by hand. The potentials have no explicit long-range electrostatics. PET-MAD's energies favour large dipoles more than r²SCAN's do, so it probably exaggerates differences between layers. The slab's free faces can set its gap. The melt's height is fixed by an assumed volume for each oxide, which the added thickness mostly repeats.", "note": "This is one small glass. Its step scatters from glass to glass by 0.6 to 1.2 V, depending on the layer, so only the mean of many is a prediction. A state's shares are as the DFT code divides it among the atoms, and another division would give other shares.", "zero_of_the_shifts": "The blank only adds HfO₂ to HfO₂, which should shift nothing, yet its vacuum step lies 0.26 ± 0.05 V from that of the stack with no layer, for an unknown cause. So the zero of these shifts is unsure by about that much, and those from the blank were mostly more negative than the measured ones. This layer's mean shift is negative from the blank and positive from the stack with no layer, so the calculation doesn't show which way it moves a threshold.", "r2SCAN": {"vacuum_step_hafnia_less_silica_eV": -1.078, "slab_gap_eV": 2.433, "highest_filled_state_shares": {"Si": 0.0, "O": 0.96, "Hf": 0.03, "P": 0.0, "Mo": 0.01}, "lowest_empty_state_shares": {"Si": 0.0, "O": 0.42, "Hf": 0.04, "P": 0.0, "Mo": 0.54}, "threshold_shift_V": -1.004, "largest_force_left_eV_per_angstrom": 0.062, "dopants": {"Mo": {"effective_coordination_number": 3.96, "oxygen_bond_angstrom": 1.788, "share_of_its_oxygens_on_Si": 0.19, "share_of_its_oxygens_on_Hf": 0.46}, "P": {"effective_coordination_number": 3.94, "oxygen_bond_angstrom": 1.537, "share_of_its_oxygens_on_Si": 0.12, "share_of_its_oxygens_on_Hf": 0.75}}, "Si_O_Si_bridges": 45, "oxygens_on_one_Si": 6, "O_O_bonds": 0}, "structure_from_the_learned_potentials": {"cell_angstrom": [10.5, 10.5, 31.0], "elements": "Si Si Si O O Si O Si O O O O O Si O Si O Si O O O Si O O Si O O O O O Si Si Si O Si Si O Si O O O O Si O Si O O O O O Si Si O O O Si Si O O O Si O O Si O O O O O O O O Hf O O O Hf O O O O O O O O O O O Hf Hf O O O O Hf O Hf Hf Hf Hf Hf O O O O Hf O Hf O Hf Hf O O O O Hf O O Hf O Hf Hf Hf O O Hf Hf O Hf Hf O O O O Hf O O O O O O O O O O O P Mo O Mo O O O O O O O P Mo Mo O O O O O O Mo O O O Mo O O O O", "tags": "1000001001111010101000100000111111001100000110100011111111101111011010001222122122122221111112211121212112121222112111222112211122122121112212211111111111111111111111111111111", "positions_angstrom": [[4.354, 5.904, 11.923], [4.351, 6.326, 8.987], [2.448, 8.462, 8.138], [2.838, 4.144, 6.298], [7.627, 9.33, 5.44], [5.653, 1.527, 7.888], [5.073, 0.851, 9.219], [7.677, 0.293, 6.135], [6.146, 0.677, 6.568], [1.766, 3.107, 13.427], [9.057, 2.941, 12.482], [3.786, 6.381, 10.491], [4.507, 7.077, 12.986], [7.079, 5.138, 6.241], [7.398, 10.074, 11.054], [1.261, 4.443, 6.548], [1.782, 3.975, 10.666], [0.442, 7.311, 6.489], [5.009, 9.149, 10.624], [1.574, 8.473, 6.755], [0.241, 3.421, 5.747], [9.214, 2.897, 6.063], [8.359, 5.434, 12.399], [8.537, 1.519, 5.404], [8.112, 7.9, 6.071], [5.745, 7.101, 8.829], [7.882, 7.853, 7.692], [10.353, 6.924, 7.94], [9.719, 4.119, 10.332], [9.816, 9.945, 11.979], [0.08, 7.609, 9.407], [8.972, 10.029, 10.631], [7.237, 6.186, 11.551], [0.384, 4.96, 12.592], [7.291, 6.694, 8.681], [4.309, 4.074, 6.977], [5.616, 9.489, 13.13], [6.265, 9.134, 11.679], [3.362, 9.729, 8.486], [4.557, 2.524, 7.289], [8.149, 4.062, 5.679], [8.451, 0.153, 7.553], [8.473, 1.536, 8.421], [9.399, 8.628, 9.872], [4.102, 10.248, 9.834], [7.405, 5.312, 7.832], [1.408, 8.52, 9.378], [3.285, 7.091, 8.053], [7.002, 2.208, 8.491], [9.685, 7.836, 5.636], [4.375, 8.544, 13.585], [9.501, 4.393, 11.936], [0.519, 6.264, 10.2], [3.267, 4.912, 12.572], [7.924, 6.322, 10.084], [10.446, 10.197, 13.441], [2.772, 0.181, 12.501], [9.139, 0.929, 9.799], [1.3, 0.523, 13.027], [4.376, 4.826, 8.411], [1.816, 4.273, 12.273], [5.852, 5.326, 11.629], [3.781, 1.21, 13.335], [0.628, 4.691, 9.726], [0.984, 4.418, 8.168], [3.053, 0.362, 10.918], [3.032, 9.172, 12.98], [9.368, 2.627, 7.661], [9.47, 0.723, 14.246], [7.318, 6.586, 5.506], [1.026, 5.926, 5.91], [5.529, 4.662, 6.051], [1.853, 9.647, 21.654], [3.782, 6.402, 23.773], [6.27, 1.156, 25.532], [3.782, 9.901, 23.775], [6.331, 2.705, 21.346], [6.312, 6.402, 23.576], [1.065, 6.398, 23.597], [5.141, 0.845, 18.809], [6.269, 4.653, 25.53], [3.47, 1.148, 25.593], [2.398, 1.369, 21.348], [8.709, 8.15, 25.596], [1.024, 4.648, 25.553], [6.269, 8.158, 25.526], [9.039, 2.895, 23.781], [8.789, 3.378, 15.329], [9.216, 9.998, 21.228], [1.276, 6.691, 17.942], [8.275, 8.028, 17.404], [8.974, 0.089, 19.175], [5.246, 7.991, 21.996], [6.311, 9.909, 23.572], [2.321, 6.399, 25.176], [2.5, 7.848, 21.699], [1.329, 6.319, 21.33], [9.135, 4.943, 20.117], [10.157, 1.147, 24.076], [0.438, 10.471, 18.18], [7.562, 9.9, 25.16], [7.59, 4.368, 21.311], [1.066, 9.9, 23.595], [6.787, 1.988, 13.994], [5.163, 4.732, 21.872], [2.321, 2.898, 25.176], [4.28, 4.334, 18.099], [10.154, 4.647, 24.078], [10.441, 8.41, 21.982], [7.562, 6.4, 25.163], [2.321, 9.899, 25.177], [9.038, 9.898, 23.779], [7.731, 8.644, 21.552], [5.116, 1.103, 21.951], [6.314, 2.898, 23.573], [1.079, 2.853, 21.543], [0.075, 6.333, 19.712], [8.179, 8.039, 14.781], [7.562, 2.896, 25.162], [3.469, 8.149, 25.592], [4.9, 4.652, 24.057], [3.977, 4.918, 20.094], [6.524, 6.376, 21.492], [1.066, 2.893, 23.594], [3.785, 2.9, 23.777], [6.806, 7.474, 18.472], [6.02, 9.746, 21.427], [2.372, 4.495, 21.416], [4.899, 8.153, 24.054], [4.902, 1.151, 24.056], [9.823, 9.947, 16.617], [1.025, 8.15, 25.553], [8.708, 4.646, 25.594], [10.312, 4.702, 21.885], [10.155, 8.149, 24.078], [7.499, 0.8, 21.275], [10.237, 1.204, 22.004], [5.383, 6.358, 19.85], [1.026, 1.151, 25.553], [8.712, 1.146, 25.595], [1.222, 8.65, 18.027], [9.039, 6.399, 23.784], [3.468, 4.651, 25.591], [2.404, 1.021, 18.656], [4.458, 2.852, 20.255], [7.919, 6.543, 19.96], [4.266, 7.256, 16.242], [3.706, 1.094, 19.824], [4.96, 6.028, 15.577], [7.221, 0.679, 18.746], [0.313, 3.273, 19.726], [3.779, 9.909, 20.554], [2.25, 1.46, 15.785], [0.072, 2.036, 17.581], [6.287, 3.115, 16.48], [4.23, 8.411, 15.192], [1.047, 4.447, 17.594], [0.057, 3.439, 18.141], [8.454, 2.261, 14.109], [5.478, 4.539, 16.798], [9.151, 4.101, 18.264], [7.321, 0.71, 17.085], [7.077, 2.38, 19.351], [2.553, 6.21, 19.536], [6.932, 7.696, 11.94], [6.535, 9.416, 19.346], [9.463, 8.293, 15.857], [10.414, 6.839, 16.335], [0.158, 8.908, 14.354], [2.874, 6.831, 16.638], [2.997, 2.353, 14.573], [6.708, 5.551, 17.551], [0.601, 10.03, 20.176], [4.025, 3.525, 15.31], [5.086, 7.805, 17.387]]}, "structure_after_r2SCAN": {"cell_angstrom": [10.5, 10.5, 31.0], "elements": "Si Si Si O O Si O Si O O O O O Si O Si O Si O O O Si O O Si O O O O O Si Si Si O Si Si O Si O O O O Si O Si O O O O O Si Si O O O Si Si O O O Si O O Si O O O O O O O O Hf O O O Hf O O O O O O O O O O O Hf Hf O O O O Hf O Hf Hf Hf Hf Hf O O O O Hf O Hf O Hf Hf O O O O Hf O O Hf O Hf Hf Hf O O Hf Hf O Hf Hf O O O O Hf O O O O O O O O O O O P Mo O Mo O O O O O O O P Mo Mo O O O O O O Mo O O O Mo O O O O", "tags": "1000001001111010101000100000111111001100000110100011111111101111011010001222122122122221111112211121212112121222112111222112211122122121112212211111111111111111111111111111111", "positions_angstrom": [[4.425, 5.897, 11.927], [4.351, 6.326, 8.987], [2.448, 8.462, 8.138], [2.838, 4.144, 6.298], [7.627, 9.33, 5.44], [5.653, 1.527, 7.888], [5.076, 0.85, 9.217], [7.677, 0.293, 6.135], [6.146, 0.677, 6.568], [1.842, 3.084, 13.413], [9.099, 3.0, 12.599], [3.828, 6.382, 10.507], [4.571, 7.055, 13.01], [7.079, 5.138, 6.241], [7.412, 10.086, 11.032], [1.261, 4.443, 6.548], [1.832, 3.982, 10.666], [0.442, 7.311, 6.489], [5.037, 9.137, 10.607], [1.574, 8.473, 6.755], [0.241, 3.421, 5.747], [9.214, 2.897, 6.063], [8.448, 5.495, 12.401], [8.537, 1.519, 5.404], [8.112, 7.9, 6.071], [5.745, 7.101, 8.829], [7.882, 7.853, 7.692], [10.353, 6.924, 7.94], [9.768, 4.094, 10.384], [9.798, 9.983, 12.036], [0.084, 7.604, 9.415], [8.998, 10.05, 10.656], [7.305, 6.201, 11.545], [0.47, 4.975, 12.61], [7.291, 6.694, 8.681], [4.309, 4.074, 6.977], [5.666, 9.477, 13.123], [6.294, 9.135, 11.661], [3.362, 9.729, 8.486], [4.557, 2.524, 7.289], [8.149, 4.062, 5.679], [8.451, 0.153, 7.553], [8.473, 1.536, 8.421], [9.431, 8.645, 9.904], [4.117, 10.237, 9.834], [7.405, 5.312, 7.832], [1.42, 8.503, 9.381], [3.285, 7.091, 8.053], [7.002, 2.208, 8.491], [9.685, 7.836, 5.636], [4.441, 8.524, 13.606], [9.57, 4.414, 11.985], [0.524, 6.254, 10.196], [3.354, 4.88, 12.565], [7.965, 6.33, 10.066], [10.491, 10.216, 13.481], [2.833, 0.159, 12.536], [9.157, 0.94, 9.797], [1.354, 0.506, 13.028], [4.376, 4.826, 8.411], [1.89, 4.264, 12.278], [5.925, 5.33, 11.623], [3.846, 1.175, 13.369], [0.655, 4.679, 9.738], [0.984, 4.418, 8.168], [3.093, 0.34, 10.947], [3.09, 9.148, 13.013], [9.368, 2.627, 7.661], [9.569, 0.76, 14.323], [7.318, 6.586, 5.506], [1.026, 5.926, 5.91], [5.529, 4.662, 6.051], [2.008, 9.72, 21.786], [3.935, 6.466, 23.9], [6.422, 1.22, 25.659], [3.935, 9.965, 23.902], [6.494, 2.753, 21.452], [6.464, 6.466, 23.702], [1.217, 6.462, 23.723], [5.307, 0.884, 18.955], [6.421, 4.717, 25.656], [3.622, 1.212, 25.72], [2.557, 1.451, 21.482], [8.862, 8.214, 25.722], [1.176, 4.712, 25.679], [6.422, 8.222, 25.652], [9.191, 2.959, 23.908], [8.822, 3.386, 15.452], [9.368, 10.057, 21.345], [1.439, 6.756, 18.084], [8.489, 8.024, 17.558], [9.115, 0.126, 19.29], [5.396, 8.055, 22.117], [6.464, 9.973, 23.698], [2.474, 6.463, 25.303], [2.644, 7.922, 21.852], [1.474, 6.396, 21.463], [9.286, 4.998, 20.235], [10.309, 1.211, 24.202], [0.565, 10.524, 18.303], [7.715, 9.964, 25.287], [7.74, 4.404, 21.42], [1.218, 9.964, 23.722], [6.858, 1.97, 14.125], [5.303, 4.822, 21.997], [2.473, 2.961, 25.302], [4.376, 4.419, 18.21], [10.306, 4.71, 24.205], [10.593, 8.474, 22.102], [7.714, 6.464, 25.289], [2.473, 9.963, 25.303], [9.191, 9.962, 23.906], [7.881, 8.703, 21.668], [5.257, 1.17, 22.067], [6.466, 2.962, 23.7], [1.227, 2.919, 21.673], [0.225, 6.399, 19.836], [8.321, 8.013, 14.96], [7.714, 2.96, 25.289], [3.622, 8.213, 25.719], [5.053, 4.715, 24.183], [4.125, 4.989, 20.216], [6.663, 6.45, 21.611], [1.219, 2.957, 23.72], [3.937, 2.964, 23.904], [6.972, 7.519, 18.576], [6.164, 9.804, 21.547], [2.514, 4.55, 21.524], [5.052, 8.217, 24.181], [5.054, 1.215, 24.182], [9.966, 9.984, 16.725], [1.178, 8.214, 25.68], [8.86, 4.71, 25.72], [10.459, 4.772, 22.01], [10.307, 8.213, 24.205], [7.647, 0.853, 21.394], [10.394, 1.263, 22.128], [5.539, 6.421, 19.958], [1.178, 1.215, 25.68], [8.864, 1.21, 25.721], [1.36, 8.704, 18.156], [9.192, 6.463, 23.91], [3.621, 4.715, 25.718], [2.57, 1.09, 18.793], [4.636, 2.921, 20.365], [8.065, 6.594, 20.085], [4.43, 7.305, 16.316], [3.863, 1.154, 19.967], [5.069, 6.043, 15.66], [7.351, 0.719, 18.855], [0.433, 3.31, 19.859], [3.922, 9.968, 20.691], [2.295, 1.453, 15.805], [0.214, 2.097, 17.704], [6.34, 3.13, 16.593], [4.323, 8.409, 15.217], [1.233, 4.488, 17.758], [0.213, 3.496, 18.273], [8.517, 2.279, 14.218], [5.578, 4.582, 16.907], [9.318, 4.181, 18.37], [7.468, 0.743, 17.196], [7.243, 2.424, 19.464], [2.71, 6.3, 19.685], [6.983, 7.709, 11.925], [6.681, 9.45, 19.465], [9.636, 8.308, 15.984], [10.626, 6.866, 16.418], [0.228, 8.942, 14.408], [3.061, 6.92, 16.81], [3.058, 2.339, 14.596], [6.822, 5.572, 17.663], [0.76, 10.092, 20.298], [4.092, 3.499, 15.337], [5.324, 7.89, 17.385]]}, "run_times": ["melt and quench of 2 cells with the learned potential PET-MAD, 64 runs (175 atoms): 2,249 to 5,786 s each on 4 vCPUs (AMD EPYC, Intel Xeon).", "r²SCAN relaxation, 127 runs (175 atoms): 171 to 1,363 s each on 16 vCPUs (AMD EPYC, Intel Xeon).", "HSE06 single point, 3 runs (175 atoms): 626 to 751 s each on 16 vCPUs (AMD EPYC).", "r²SCAN relaxation (175 atoms): 1,046 s on 16 vCPUs (Intel Xeon)."]}